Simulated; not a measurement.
{"material": "amorphous Al₅₀Y₂₈Sc₁₃La₉ oxide", "nominal_atomic_percent": {"Al": 20.0, "La": 3.6, "O": 60.0, "Sc": 5.2, "Y": 11.2}, "how_its_cells_were_made": "The learned potential PET-MAD-S 1.6 cooled 6 melts of about 100 atoms (starting temperature 3300 to 3900 K) at 73 to 85 K/ps, with its pressure corrected to DFT's, to 45% of their starting temperature, and then to 300 K in a few ps. VASP, in r²SCAN+rVV10 without spin, then relaxed each glass's atoms and volume at 0 K. Springs kept the hot anions from pairing. So fast a quench leaves more disorder than a real glass has, and the composition may really crystallise or unmix.", "cell": "Number 4 of 6. One cell's values scatter about the glass's.", "atoms_in_the_cell": {"Al": 20, "La": 3, "O": 60, "Sc": 6, "Y": 11}, "structure": {"method": "A learned potential's quench, last relaxed in r²SCAN+rVV10 by our DFT code.", "cubic_cell_side_angstrom": 10.737, "positions_angstrom": {"Al": [[2.51, 10.24, 6.09], [4.29, 10.15, 8.39], [4.78, 4.28, 2.54], [8.14, 9.87, 3.76], [5.81, 1.11, 3.67], [7.59, 4.66, 1.04], [4.99, 3.13, 5.51], [6.34, 7.14, 2.08], [2.7, 4.85, 5.25], [10.57, 10.24, 4.56], [0.91, 3.35, 1.59], [1.32, 4.56, 9.64], [7.98, 10.17, 1.02], [8.89, 7.13, 3.17], [7.29, 5.38, 8.78], [4.1, 4.58, 8.05], [6.51, 5.79, 4.73], [5.44, 2.07, 8.19], [0.57, 6.92, 7.68], [7.76, 3.71, 6.48]], "La": [[6.17, 1.87, 0.66], [8.34, 7.68, 6.59], [0.69, 2.07, 6.82]], "O": [[5.82, 7.17, 5.59], [5.15, 2.47, 2.72], [4.59, 10.63, 3.39], [9.16, 3.13, 5.61], [7.08, 2.63, 7.75], [8.27, 0.79, 10.57], [10.57, 6.71, 6.12], [7.83, 7.04, 8.94], [3.82, 10.14, 10.08], [5.97, 7.12, 0.36], [3.64, 8.99, 5.61], [9.13, 0.44, 4.87], [8.01, 9.58, 7.93], [3.26, 7.61, 0.35], [3.7, 5.44, 6.58], [0.9, 9.6, 5.76], [2.49, 2.63, 1.45], [4.87, 8.48, 8.25], [5.83, 4.33, 0.91], [5.9, 1.64, 5.31], [2.65, 10.7, 1.47], [0.75, 10.48, 10.06], [0.76, 4.8, 0.58], [8.17, 3.1, 1.55], [0.62, 0.55, 3.4], [8.08, 5.22, 7.23], [7.27, 0.63, 2.87], [8.68, 8.94, 10.67], [0.59, 7.86, 0.48], [4.89, 8.03, 2.67], [4.6, 2.18, 9.72], [1.31, 4.05, 5.96], [2.48, 1.13, 5.44], [3.85, 3.83, 4.34], [8.24, 6.14, 4.54], [9.25, 10.26, 2.25], [10.67, 1.98, 0.98], [9.62, 1.13, 8.08], [6.37, 4.22, 5.48], [10.46, 8.25, 8.52], [2.21, 7.48, 7.69], [9.59, 8.7, 4.31], [0.99, 2.87, 9.16], [0.23, 3.49, 3.19], [5.65, 0.37, 7.9], [6.21, 10.01, 0.72], [7.51, 8.31, 2.86], [10.53, 6.52, 3.17], [7.0, 9.7, 5.14], [8.23, 4.58, 10.08], [3.02, 4.89, 9.38], [0.24, 5.67, 8.85], [2.11, 6.15, 4.3], [5.54, 5.25, 8.81], [1.61, 8.59, 3.0], [2.68, 10.52, 7.81], [4.37, 3.04, 7.18], [3.55, 5.22, 1.72], [8.19, 6.22, 1.65], [5.93, 5.61, 3.1]], "Sc": [[4.43, 5.83, 0.02], [4.2, 9.36, 1.29], [0.92, 7.73, 4.6], [5.26, 8.91, 4.39], [4.06, 7.42, 6.8], [9.63, 10.06, 9.13]], "Y": [[2.45, 1.3, 10.39], [9.62, 6.84, 10.37], [6.61, 8.67, 9.62], [9.48, 2.5, 10.01], [1.84, 6.63, 1.93], [7.66, 0.58, 6.67], [0.58, 9.88, 1.54], [9.42, 1.84, 2.93], [2.0, 8.66, 9.57], [10.33, 4.87, 4.76], [2.75, 1.31, 3.23]]}}, "density": {"method": "The volume that VASP's r²SCAN+rVV10 gave after the learned potential's quench.", "known_error": "It was 4% from the measured density (root mean square) in 45 oxide glasses and dense films.", "g_per_cm3": 4.24}, "thermal_conductivity": {"method": "Calculated by the harmonic theory of Allen and Feldman, in r²SCAN+rVV10 without spin, by our plane-wave PAW DFT code. That relaxed the cell's atoms again at its volume, to 0.003 eV/Å, and found its force constants by perturbation theory, at 500 eV and Γ. They were interpolated to 4×4×4 wavevectors, with the long-ranged forces of the Born charges. A mode's diffusivity sums its couplings to the others by the heat flux, and we gave that sum's delta function a Gaussian's standard deviation of 1.2 meV, which is four spacings of the lower half of the modes. The modes have Bose–Einstein statistics, and the structure is frozen at every temperature. Anharmonicity, the long free paths of sound waves, any electrons' heat and a film's interfaces are left out.", "known_error": "It usually reads low, and it failed its check on films. For about 55 bulk oxide glasses at room temperature, it gave a median 0.8 of the measured value, and 0.65 to 1.1 for eight in ten. About a quarter of those were measured as diffusivities, which we multiplied by our own heat capacities. For 19 oxide and nitride films the median was 0.8 too, but that range was 0.5 to 1.6, and it predicted the changes between one laboratory's films no better than assuming none. In–Zn and In–Ga–Zn oxides read 0.45 to 0.75, and no oxide of Hf or Zr could be checked. Other temperatures are nearly unchecked, and the cold values can be much lower still, as Si₃N₄'s was at 100 K.", "at_300_k_w_per_m_k": 1.03, "along_x_y_and_z_at_300_k_w_per_m_k": [0.962, 1.08, 1.04], "by_temperature_w_per_m_k": {"100 K": 0.464, "150 K": 0.682, "200 K": 0.839, "250 K": 0.949, "300 K": 1.03, "400 K": 1.13, "500 K": 1.18, "600 K": 1.22}}, "dielectric_response": {"method": "Perturbation theory in r²SCAN+rVV10 by our DFT code, on a shifted 2×2×2 mesh, with the ions' part from the harmonic modes at Γ. One soft mode can dominate that part in a cell.", "known_error": "These weren't themselves checked against measurements. In 356 oxide cells both constants were a median 2% above those of a method in VASP, whose static constant erred by about 25% against measured oxides. That one was 1.6 to 1.8 times too high for five of nine films with much La or Zr, and only 0.4 to 0.6 of the four highest measured constants, those of Nb₂O₅, SrTa₂O₆, LaLuO₃ and a bismuth borate.", "electronic_dielectric_constant": 3.49, "static_dielectric_constant": 14.2, "mean_born_charges_e": {"Al": 2.73, "La": 4.06, "O": -2.14, "Sc": 3.53, "Y": 3.66}}, "run_times": ["r²SCAN+rVV10 relaxation, perturbation theory with a field and Allen–Feldman sums in our DFT code (100 atoms): 461 s on 16 vCPUs (AMD EPYC)."]}